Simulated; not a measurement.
{"formula": "Ba3Pt2Cu", "space_group": "Pnma", "property": "plasma frequency and Fermi velocity", "method": {"name": "r²SCAN", "program": "The DFT code and BoltzTraP2 26.3.1", "known_error": "In our tests on 28 metals, its plasma frequencies missed the measured ones by 13% in the median and were mostly too high, most of all in the magnets Fe and FeSn, at 1.7 and 2.6 times the measured."}, "notes": ["BoltzTraP2 interpolated the bands from 394 irreducible k-points. The sums over the Fermi surface are at 300 K, without spin–orbit coupling. The plasma frequency is Drude's, unscreened. All electrons are taken to have one mean free path λ, which isn't calculated. Correlations that make electrons heavier are left out."], "structure": {"cell": {"a": 12.455, "b": 4.548, "c": 12.809}, "sites": [["Ba", "4c", 0.0593, 0.25, 0.1213], ["Ba", "4c", 0.2007, 0.25, 0.8042], ["Ba", "4c", 0.3803, 0.25, 0.0545], ["Pt", "4c", 0.3047, 0.25, 0.4762], ["Pt", "4c", 0.4631, 0.25, 0.82], ["Cu", "4c", 0.1262, 0.25, 0.3654]], "relaxed_in": "r²SCAN", "starting_structure": "a calculated one from the Alexandria database"}, "values": {"plasma_frequency_eV": 1.77, "rms_fermi_velocity_1e5_m_per_s": 2.53, "resistivity_times_mean_free_path_1e-16_ohm_m2": 41.9, "lowest_plasma_frequency_eV": 1.75, "highest_plasma_frequency_eV": 1.8, "resistivity_times_mean_free_path_along_best_axis_1e-16_ohm_m2": 40.1, "resistivity_times_mean_free_path_along_worst_axis_1e-16_ohm_m2": 43.0}, "ground_state": {"method": "r²SCAN", "program": "dft", "energy_above_hull_meV_per_atom": 40, "magnetic_order": "none"}, "notes_on_the_results": {"notes": ["The plasma frequency is 1.80 eV along c, 1.78 along b and 1.75 along a, with a root mean square of 1.77. On their own k-mesh, these sums have 0.57 states per eV and atom at the Fermi level.", "The resistivity times λ is 40.1 × 10⁻¹⁶ Ω m² along b, 42.6 along a and 43.0 along c, with a harmonic mean of 41.9."]}, "run_times": {"this_property": ["r²SCAN single point with band energies, 7 runs (24 atoms, 84 k-points): from 46 s (bands at 28 k-points) to 6.4 min (bands at 320 k-points) on 16 vCPUs (Intel Xeon), summing to 19 min.", "BoltzTraP2, band interpolation and Boltzmann transport, 4 runs (24 atoms): from 2 s (10 bands, 28 irreducible k-points) to 4 s (11 bands, 394 irreducible k-points) on 4 vCPUs (AMD EPYC), summing to 12 s.", "Together these used 5.2 vCPU-hours."]}}